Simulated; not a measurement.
{"formula": "LiY4Ru3", "space_group": "P4/mmm", "property": "electric field gradients and quadrupole couplings", "method": {"name": "r²SCAN", "program": "dft", "known_error": "In our tests on 74 crystals, 83 quadrupole couplings of various elements lay typically 10% from the measured ones, and within 25% four times in five, though small ones can be far off."}, "notes": ["The gradients are for atoms at rest. Vzz is the tensor's principal value of largest size. A coupling is the size of eQVzz/h, for the isotope's tabulated quadrupole moment Q (Stone, IAEA, INDC(NDS)-0833, 2021). A site's number counts its element's sites in the structure's order."], "caution": "Some of these results are doubtful; see the notes after them.", "structure": {"cell": {"a": 4.838, "c": 6.936}, "sites": [["Li", "1a", 0, 0, 0], ["Y", "4i", 0, 0.5, 0.261], ["Ru", "1b", 0, 0, 0.5], ["Ru", "1c", 0.5, 0.5, 0], ["Ru", "1d", 0.5, 0.5, 0.5]], "relaxed_in": "r²SCAN", "starting_structure": "a calculated one from the Alexandria database"}, "values": {"sites": {"Li": {"Vzz_1e21_V_per_m2": 0.01}, "Y": {"Vzz_1e21_V_per_m2": 3.69, "asymmetry": 0.86}, "Ru1": {"Vzz_1e21_V_per_m2": 3.14, "asymmetry": 0.0, "isotope": "101Ru", "quadrupole_coupling_size_MHz": 34.9, "highest_NQR_line_MHz": 10.5}, "Ru2": {"Vzz_1e21_V_per_m2": -4.31, "asymmetry": 0.0, "isotope": "101Ru", "quadrupole_coupling_size_MHz": 47.9, "highest_NQR_line_MHz": 14.4}, "Ru3": {"Vzz_1e21_V_per_m2": -0.83, "asymmetry": 0.0, "isotope": "101Ru", "quadrupole_coupling_size_MHz": 9.22, "highest_NQR_line_MHz": 2.77}}}, "ground_state": {"method": "r²SCAN", "program": "dft", "energy_above_hull_meV_per_atom": 0, "magnetic_order": "none"}, "notes_on_the_results": {"notes": ["At Y, Ru1, Ru2 and Ru3, a coarser mesh of k-points may change the gradient by up to a quarter, or by 0.04 × 10²¹ V/m² where it is small.", "At Li the asymmetry comes out as 0.00, with Vzz along c, and 7Li's coupling and highest NQR line as 0.012 and 0.006 MHz. Only Vzz is given as a value, and it shows only that the gradient is near zero, since in a metal so small a one may be mostly the k-mesh's noise.", "Where the asymmetry is near 1, Vzz's sign and axis say little."]}, "run_times": {"this_property": ["r²SCAN single point with electric field gradients (8 atoms, 2,304 k-points): 12 s on 16 vCPUs (Intel Xeon).", "r²SCAN single point with electric field gradients (8 atoms, 1,210 k-points): 27 s on 4 vCPUs (Intel Xeon).", "Together these used 5.0 vCPU-minutes."]}}